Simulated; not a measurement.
{"series": "Scattering at the faces of W (bcc), with about one further layer's atoms, heaped two layers high about one point", "what_changes": "the face", "about": "These values are gathered from the members' own records, and the series may have further members that aren't given here. A pair of members is compared in the methods that have both. The methods disagree on it if two put it in opposite orders, each by more than any stated margin, and it's otherwise too close to tell if one is within that margin. Signs are counted likewise. A percentage is null where the mean size is within the margin. Agreement between methods doesn't show that they're right.", "quantities": [{"quantity": "drift_lost", "methods_and_checks": ["Plane-wave PAW DFT in the DFT code gave the probabilities with which the face reflects each Bloch state at the Fermi level of a half-infinite crystal into each other one. Boltzmann's equation then gave what that costs a current along the face, with the crystal's own band velocities and one mean free path for all states. Nothing is fitted. Structures were relaxed in r²SCAN (with rVV10 under a sheet), in cells about 1 nm wide, but for steps and ordered layers. A learned potential first relaxed any defects and roughness, and annealed or melted any cover that was laid at random, which may have ordered. All methods share those structures. Faces and their endings were chosen by their geometry, and not by their energies. drift_lost is 0 for a face that keeps every electron's velocity along it, and 1 for a diffuse one, and it passes 1 where electrons are turned back. One minus it is the specularity that gives a thick film the same resistivity under Fuchs' boundary condition on this crystal's own Fermi surface. That isn't the one that the free-electron formula would fit, nor the share that keeps its wavevector. The added resistivity times the thickness is for one such face on a film that is much thicker than the mean free path, and doesn't depend on that path. Both are means over the current's directions in the face, unless one is named. A point defect's cross-section is the rise in drift_lost over the flat bare face's, times the area for each defect. The atoms are frozen. Left out are roughness on scales beyond the cell, any conduction by surface states or by a covering layer itself, collisions while an electron lingers at the face, and a thin film's own quantised bands. This method missed its lab check. The main method differed from 14 measured rises in resistivity of thin single-crystal films, of 6 elemental metals, by a factor of 1.8 on average (all too low), with a guessed roughness or cover and the other face diffuse. In the one magnet it was over fourfold too low. It differed from 12 measured effects of covering or roughening a face by a factor of 2.0 on average, and on differences between one metal's covers did hardly better than predicting none. Nearly all of those measurements are from one laboratory. No compound has a firm check. Earlier calculations of scattering at faces missed too. For adsorbates in eight small cells, a cutoff of 570 eV, a thicker slab and a denser self-consistent mesh each moved drift_lost by at most 1.5%, four times the summed k-points by at most 3% (but one bare face's by 7%), and a deeper and finer relaxation by at most 6%. Cells 1.5 times as wide moved it by at most 3% for four rough faces and by +13% for an oxidised one, and raised four lone adsorbates' cross-sections by 0 to 23%. A smearing of 0.2 eV can itself change a face's reflections. Quantum wave packets, in tight-binding models fitted to DFT, were run on wide unrelaxed films 4 to 10 nm thick, with a lifetime of 15 fs. Their rise over the bulk's resistivity was the following multiple of this model's for the same finite film: 1.07 to 1.4 for rough Cu(111) and Cu(100), 1.4 to 1.6 for rough Rh(111), 1.6 to 2.4 for rough Mo(100), 0.8 to 0.9 for flat Cu(111), 1.2 to 1.3 for flat Rh(111), and 1.6 to 1.9 for flat Mo(100). On flat Cu(100) they gave a rise of 2 to 4%, where this model gives under 0.5%."], "members": [{"member": "W(110)", "note": "It has one in each 114 Å². A whole layer of the conductor is 2.24 Å thick.", "r²SCAN": 0.672, "PBEsol": 0.694, "LAK": 0.654, "PBEsol+SOC": 0.719}, {"member": "W(100)", "note": "It has one in each 161 Å². A whole layer of the conductor is 1.58 Å thick. In this cell the flat bare face is reconstructed, with its outermost atoms 0.27 Å rms off the crystal's period. It may differ in another cell or when warm.", "r²SCAN": 0.875, "PBEsol": 0.867, "LAK": 0.913, "PBEsol+SOC": 0.823}], "agreement": {"margin": 0.02, "all methods": {"on_each_member's_sign": {"agree": 2, "disagree": 0}, "on_each_pair's_order": {"agree": 1, "disagree": 0}}, "PBEsol against r²SCAN": {"on_each_member's_sign": {"agree": 2, "disagree": 0}, "on_each_pair's_order": {"agree": 1, "disagree": 0}, "mean_difference": 0.007, "mean_absolute_difference_as_percent_of_the_mean_size": 1.9, "mean_absolute_difference_in_changes_between_members_as_percent_of_their_mean_size": 14.8}, "LAK against r²SCAN": {"on_each_member's_sign": {"agree": 2, "disagree": 0}, "on_each_pair's_order": {"agree": 1, "disagree": 0}, "mean_difference": 0.01, "mean_absolute_difference_as_percent_of_the_mean_size": 3.6, "mean_absolute_difference_in_changes_between_members_as_percent_of_their_mean_size": 27.6}, "PBEsol+SOC against r²SCAN": {"on_each_member's_sign": {"agree": 2, "disagree": 0}, "on_each_pair's_order": {"agree": 1, "disagree": 0}, "mean_difference": -0.0025, "mean_absolute_difference_as_percent_of_the_mean_size": 6.4, "mean_absolute_difference_in_changes_between_members_as_percent_of_their_mean_size": 48.8}}}, {"quantity": "one face's added resistivity times the film's thickness, in µΩ cm nm", "methods_and_checks": ["Plane-wave PAW DFT in the DFT code gave the probabilities with which the face reflects each Bloch state at the Fermi level of a half-infinite crystal into each other one. Boltzmann's equation then gave what that costs a current along the face, with the crystal's own band velocities and one mean free path for all states. Nothing is fitted. Structures were relaxed in r²SCAN (with rVV10 under a sheet), in cells about 1 nm wide, but for steps and ordered layers. A learned potential first relaxed any defects and roughness, and annealed or melted any cover that was laid at random, which may have ordered. All methods share those structures. Faces and their endings were chosen by their geometry, and not by their energies. drift_lost is 0 for a face that keeps every electron's velocity along it, and 1 for a diffuse one, and it passes 1 where electrons are turned back. One minus it is the specularity that gives a thick film the same resistivity under Fuchs' boundary condition on this crystal's own Fermi surface. That isn't the one that the free-electron formula would fit, nor the share that keeps its wavevector. The added resistivity times the thickness is for one such face on a film that is much thicker than the mean free path, and doesn't depend on that path. Both are means over the current's directions in the face, unless one is named. A point defect's cross-section is the rise in drift_lost over the flat bare face's, times the area for each defect. The atoms are frozen. Left out are roughness on scales beyond the cell, any conduction by surface states or by a covering layer itself, collisions while an electron lingers at the face, and a thin film's own quantised bands. This method missed its lab check. The main method differed from 14 measured rises in resistivity of thin single-crystal films, of 6 elemental metals, by a factor of 1.8 on average (all too low), with a guessed roughness or cover and the other face diffuse. In the one magnet it was over fourfold too low. It differed from 12 measured effects of covering or roughening a face by a factor of 2.0 on average, and on differences between one metal's covers did hardly better than predicting none. Nearly all of those measurements are from one laboratory. No compound has a firm check. Earlier calculations of scattering at faces missed too. For adsorbates in eight small cells, a cutoff of 570 eV, a thicker slab and a denser self-consistent mesh each moved drift_lost by at most 1.5%, four times the summed k-points by at most 3% (but one bare face's by 7%), and a deeper and finer relaxation by at most 6%. Cells 1.5 times as wide moved it by at most 3% for four rough faces and by +13% for an oxidised one, and raised four lone adsorbates' cross-sections by 0 to 23%. A smearing of 0.2 eV can itself change a face's reflections. Quantum wave packets, in tight-binding models fitted to DFT, were run on wide unrelaxed films 4 to 10 nm thick, with a lifetime of 15 fs. Their rise over the bulk's resistivity was the following multiple of this model's for the same finite film: 1.07 to 1.4 for rough Cu(111) and Cu(100), 1.4 to 1.6 for rough Rh(111), 1.6 to 2.4 for rough Mo(100), 0.8 to 0.9 for flat Cu(111), 1.2 to 1.3 for flat Rh(111), and 1.6 to 1.9 for flat Mo(100). On flat Cu(100) they gave a rise of 2 to 4%, where this model gives under 0.5%."], "members": [{"member": "W(110)", "note": "It has one in each 114 Å². A whole layer of the conductor is 2.24 Å thick.", "r²SCAN": 9.76, "PBEsol": 9.31, "LAK": 10.67, "PBEsol+SOC": 11.33}, {"member": "W(100)", "note": "It has one in each 161 Å². A whole layer of the conductor is 1.58 Å thick. In this cell the flat bare face is reconstructed, with its outermost atoms 0.27 Å rms off the crystal's period. It may differ in another cell or when warm.", "r²SCAN": 17.02, "PBEsol": 15.01, "LAK": 20.93, "PBEsol+SOC": 16.63}], "agreement": {"margin": 0.3, "all methods": {"on_each_member's_sign": {"agree": 2, "disagree": 0}, "on_each_pair's_order": {"agree": 1, "disagree": 0}}, "PBEsol against r²SCAN": {"on_each_member's_sign": {"agree": 2, "disagree": 0}, "on_each_pair's_order": {"agree": 1, "disagree": 0}, "mean_difference": -1.23, "mean_absolute_difference_as_percent_of_the_mean_size": 9.2, "mean_absolute_difference_in_changes_between_members_as_percent_of_their_mean_size": 21.5}, "LAK against r²SCAN": {"on_each_member's_sign": {"agree": 2, "disagree": 0}, "on_each_pair's_order": {"agree": 1, "disagree": 0}, "mean_difference": 2.41, "mean_absolute_difference_as_percent_of_the_mean_size": 18.0, "mean_absolute_difference_in_changes_between_members_as_percent_of_their_mean_size": 41.3}, "PBEsol+SOC against r²SCAN": {"on_each_member's_sign": {"agree": 2, "disagree": 0}, "on_each_pair's_order": {"agree": 1, "disagree": 0}, "mean_difference": 0.59, "mean_absolute_difference_as_percent_of_the_mean_size": 7.3, "mean_absolute_difference_in_changes_between_members_as_percent_of_their_mean_size": 27.0}}}]}